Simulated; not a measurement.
{"formula": "Li3Y2TiS6", "space_group": "C2/m", "property": "relaxed structure and formation energy", "method": {"name": "r²SCAN", "program": "dft", "known_error": "On compounds other than oxides and halides in our tests, it missed measured formation enthalpies by 0.06 eV per atom and volumes by 1.6% on average. Its competing phases and elements may have used any of our builds. Put on one zero, their energies agreed within 0.13 meV per atom in nine of ten, but about one magnetic run in fifty ended in another state."}, "notes": ["A learned potential took the relaxation's first steps, and DFT finished it. No distortion of lower symmetry was looked for, except any that an order of spins or orbitals brings, so the crystal may be unstable against one.", "The hull is built from a list of measured and predicted phases of these elements, in the same method. Most of those were relaxed by a learned potential and then loosely by DFT, which in a few left the potential's cell as it was.", "In our tests the cohesive energies of 22 transition metals missed by 0.4 eV per atom on average, and a compound carries its elements' errors in proportion.", "A label such as Li1 counts that element's sites, in the structure's order.", "The formation energy is relative to bcc Li, hcp Y (ferromagnetic in r²SCAN, unlike the real metal; the moments lower that metal by about 40 meV per Y atom), ω-Ti (lower in r²SCAN than its usual form) and orthorhombic S₈.", "Our list of phases has no other structure of this formula, so none was compared.", "Its gap is called direct or indirect in the zone of the magnetic cell, which is twice as large as the crystal's primitive cell and folds its bands.", "r²SCAN can choose the wrong magnetic order, or give one to a crystal that really has none."], "caution": "Some of these results are doubtful; see the notes after them.", "values": {"formation_energy_eV_per_atom": -1.925, "energy_above_hull_meV_per_atom": 34, "cohesive_energy_eV_per_atom": 4.87, "band_gap_eV": 0.48, "gap_is_direct": false, "least_direct_gap_eV": 0.51, "density_g_per_cm3": 3.17, "volume_Å3_per_atom": 19.18, "magnetic_order": "antiferromagnetic", "kind_of_order_is_decided_in_this_method": true, "net_moment_μB_per_formula_unit": 0.0, "dimensions_of_bonding": 3, "is_polar": false, "nearest_neighbours_Å": {"Ti–S": 2.5, "Li–S": 2.62, "Y–S": 2.71}, "neighbours": {"Li1": "6 S (4 at 2.63 and 2 at 2.84 Å) [LiS₆ octahedron, angles 85 to 95°]", "Li2": "6 S (2 at 2.62, 2 at 2.63 and 2 at 2.84 Å) [LiS₆ octahedron, angles 86 to 93°]", "Y": "6 S (4 at 2.71 and 2 at 2.73 Å) [YS₆ octahedron, angles 83 to 93°]", "Ti": "6 S (2 at 2.50 and 4 at 2.58 Å) [TiS₆ octahedron]", "S1": "1 Ti at 2.50 Å, 3 Li (2 at 2.62 and 1 at 2.84 Å) and 2 Y at 2.73 Å", "S2": "1 Ti at 2.58 Å, 3 Li (2 at 2.63 and 1 at 2.84 Å) and 2 Y at 2.71 Å"}, "shortest_distances_of_other_pairs_Å": {"Li–Li": 3.64, "Li–Ti": 3.72, "Y–Ti": 3.75, "Y–Y": 3.77, "Li–Y": 3.78}, "lowest_mixture_of_other_formulas": [{"formula": "LiYS2", "space_group": "R-3m", "share_of_atoms": 0.667, "formation_energy_eV_per_atom": -2.123, "structure_is_from": "the Materials Project"}, {"formula": "LiTiS2", "space_group": "P-3m1", "share_of_atoms": 0.333, "formation_energy_eV_per_atom": -1.633, "structure_is_from": "the Materials Project"}], "energy_above_that_mixture_meV_per_atom": 34}, "structure": {"cell": {"a": 6.599, "b": 11.376, "c": 6.495, "beta": 109.22}, "sites": [["Li", "2a", 0, 0, 0], ["Li", "4g", 0, 0.3399, 0], ["Y", "4h", 0, 0.17, 0.5], ["Ti", "2d", 0, 0.5, 0.5], ["S", "4i", 0.2687, 0, 0.7372], ["S", "8j", 0.2417, 0.3429, 0.7483]], "relaxed_in": "r²SCAN", "before_relaxation": {"source": "a calculated one from the Alexandria database", "space_group": "C2/m", "cell": {"a": 6.573, "b": 11.37, "c": 6.525, "beta": 109.51}, "sites": [["Li", "2a", 0, 0, 0], ["Li", "4g", 0, 0.3395, 0], ["Y", "4h", 0, 0.168, 0.5], ["Ti", "2d", 0, 0.5, 0.5], ["S", "4i", 0.2696, 0, 0.7417], ["S", "8j", 0.2393, 0.3442, 0.7479]]}}, "notes_on_the_results": {"notes": ["Through its 6 S, each Li shares edges with 6 Li, 4 Y and 2 Ti, and corners with 4 Y and 2 Ti. Through its 6 S, Y shares edges with 6 Li, 3 Y and 3 Ti, and corners with 6 Li. Through its 6 S, Ti shares edges with 6 Li and 6 Y, and corners with 6 Li.", "Without a U, the gap in r²SCAN of a compound with moments on an open d shell can be several times too narrow."]}, "run_times": {"relaxation_and_ground_state": ["The learned potential PET-MAD, first guess at the structure, which DFT may not use (12 atoms): 11 s on 4 vCPUs (AMD EPYC).", "r²SCAN single point, 4 runs (12 atoms): from 7 s (60 k-points, light settings) to 25 s (36 k-points, spin-polarised) on 4 vCPUs (Intel Xeon), summing to 62 s.", "r²SCAN single point, 9 runs (spin-polarised): from 11 s (24 atoms, 30 k-points, light settings) to 31 s (24 atoms, 32 k-points, light settings) on 16 vCPUs (Intel Xeon), summing to 3.0 min.", "r²SCAN relaxation (12 atoms, 100 k-points, spin-polarised, 6 steps): 15 s on 16 vCPUs (Intel Xeon).", "r²SCAN single point with band energies, 2 runs (24 atoms, 96 k-points, spin-polarised): 33 s (bands at 15 k-points) and 41 s (bands at 90 k-points) on 16 vCPUs (Intel Xeon).", "Together these used 77 vCPU-minutes."]}}